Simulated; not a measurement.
{"material": "amorphous SiO₂/largely crystalline HfO₂ with an oxide layer of In, at 10.9×10¹⁴ cations/cm²", "family": "thinner and thicker dipole layers between amorphous silica and largely crystalline hafnia", "design": {"dopant": "In", "codopant": null, "share": 50, "cations": 12}, "added_cations_1e14_per_cm2": {"In": 10.88}, "method": "Learned potentials made this structure. NEP89 quenched the two films, and PET-MAD relaxed them, and then, with every mass set to 25 u, melted the middle of the stack at 5000 K, held it at 3200 K for 4.5 ps, cooled it to 1400 K in 9 ps and then to 100 K, and relaxed it. r²SCAN at 500 eV (PAW, Γ point, dipole correction) then relaxed it for up to 12 steps, towards 0.12 eV/Å. Atoms tagged 0 stayed where the potentials put them, and those tagged 2 moved as one body. The undoped stacks' and crystalline oxides' values were calculated beforehand in the DFT code, with the same PAW files. A threshold shift is the vacuum step of a blank, which is the same stack with a layer of HfO₂, less this stack's. The blank's layer has as many cations as this one. What HSE06 adds to the blank is taken from a blank with eight. No cell was tested for whether bonds still join the silica to the hafnia.", "check_against_measurements": "At this dose the method failed its check. With La, Al and Y, mean shifts from the blank were 0.37 V off, where predicting no shift gives 0.29, though the three came out in the measured order. From the stack with no layer, which wasn't the check's zero, they were 0.20 V off. The measured values were interpolated or scaled from other doses, and the other elements and quantities are unchecked at this one. No measured shift was compared for In.", "limits": "There is no silicon channel, gate metal or fixed charge, and the layer was put at the interface by hand. The potentials have no explicit long-range electrostatics. PET-MAD's energies favour large dipoles more than r²SCAN's do, so it probably exaggerates differences between layers. The slab's free faces can set its gap. The melt's height is fixed by an assumed volume for each oxide, which the added thickness mostly repeats.", "note": "This is one small glass. Its step scatters from glass to glass by 0.6 to 1.2 V, depending on the layer, so only the mean of many is a prediction. A state's shares are as the DFT code divides it among the atoms, and another division would give other shares.", "zero_of_the_shifts": "The blank only adds HfO₂ to HfO₂, which should shift nothing, yet its vacuum step lies 0.41 ± 0.05 V from that of the stack with no layer, for an unknown cause. So the zero of these shifts is unsure by about that much, and those from the blank were mostly more negative than the measured ones. This layer's mean shift is negative from the blank and positive from the stack with no layer, so the calculation doesn't show which way it moves a threshold.", "threshold_shift_of_all_cells_V": {"mean": -0.212, "standard_error": 0.07, "cells": 126, "mean_from_the_stack_with_no_layer": 0.197}, "r2SCAN": {"vacuum_step_hafnia_less_silica_eV": -0.975, "slab_gap_eV": 3.003, "highest_filled_state_shares": {"Si": 0.0, "O": 0.96, "Hf": 0.03, "In": 0.01}, "lowest_empty_state_shares": {"Si": 0.06, "O": 0.56, "Hf": 0.03, "In": 0.35}, "threshold_shift_V": -0.937, "largest_force_left_eV_per_angstrom": 0.103, "dopants": {"In": {"effective_coordination_number": 5.0, "oxygen_bond_angstrom": 2.141, "share_of_its_oxygens_on_Si": 0.47, "share_of_its_oxygens_on_Hf": 0.58}}, "Si_O_Si_bridges": 38, "oxygens_on_one_Si": 20, "O_O_bonds": 0}, "structure_from_the_learned_potentials": {"cell_angstrom": [10.5, 10.5, 30.0], "elements": "Si O Si O O O O O O Si O O O O Si Si O Si O Si O O O O Si O Si Si O O Si O O Si Si Si O O O Si O Si O O O Si Si Si Si O O O O O O O O O O O Si Si O O Si O O Si O O O O O O O Hf Hf O O Hf O O O Hf O O Hf O Hf O O Hf O Hf O O Hf Hf O O Hf O O Hf O O O O Hf Hf Hf O O O O O Hf O Hf O O O O O O O O Hf Hf O O O Hf Hf Hf O O O O O O Hf Hf O In O O O O O O O In In In O O O In O In O In O In O O O In In O In In O", "tags": "000101000011010100011110011110011111011001010010000110010001110111100011112121111121212121212111112212112121222211122122222112111221221212221222111111111111111111111111111111", "positions_angstrom": [[9.522, 5.212, 6.335], [1.116, 10.161, 7.545], [8.882, 2.516, 6.328], [0.47, 7.254, 10.172], [2.77, 6.05, 5.502], [8.266, 2.767, 12.312], [8.828, 3.955, 5.551], [6.67, 3.954, 8.901], [2.35, 8.626, 5.62], [1.227, 9.735, 5.956], [8.872, 6.491, 17.278], [8.645, 5.279, 12.619], [7.623, 1.512, 6.061], [4.316, 8.517, 9.831], [9.323, 7.994, 6.274], [3.386, 4.482, 9.095], [2.025, 3.406, 5.24], [4.542, 7.228, 8.785], [2.175, 1.933, 7.29], [3.438, 9.688, 10.594], [4.683, 2.881, 16.183], [1.842, 5.608, 12.438], [2.143, 4.344, 10.102], [5.944, 7.46, 7.967], [6.15, 8.318, 6.587], [2.604, 8.858, 11.786], [8.558, 6.256, 13.946], [9.761, 8.006, 9.43], [2.678, 0.238, 9.546], [8.635, 5.38, 7.702], [1.447, 2.0, 5.833], [9.923, 9.632, 9.747], [6.139, 2.172, 10.9], [5.391, 1.716, 15.29], [9.1, 4.063, 11.698], [1.668, 4.213, 11.673], [1.71, 0.561, 5.112], [4.264, 3.14, 9.479], [4.294, 1.256, 14.133], [3.375, 7.465, 6.07], [9.518, 6.581, 5.492], [7.598, 1.505, 11.508], [7.717, 8.217, 6.167], [4.327, 5.776, 9.447], [3.365, 7.484, 7.696], [2.111, 4.739, 6.216], [0.226, 9.864, 14.339], [8.258, 4.146, 8.677], [6.875, 0.624, 7.227], [3.033, 4.495, 7.511], [9.944, 7.774, 7.78], [6.537, 8.319, 16.295], [0.144, 3.687, 11.717], [5.924, 9.937, 6.679], [8.842, 2.826, 7.926], [0.212, 1.406, 9.008], [4.935, 7.755, 5.615], [0.576, 4.932, 6.714], [10.242, 9.147, 5.586], [8.359, 7.742, 10.226], [9.326, 0.488, 9.128], [5.798, 2.674, 9.323], [5.98, 1.523, 8.219], [9.774, 0.615, 14.801], [5.308, 9.335, 16.287], [8.8, 4.37, 10.153], [8.467, 1.368, 10.175], [1.67, 0.915, 8.443], [10.326, 1.927, 5.956], [8.086, 10.448, 8.072], [2.38, 2.915, 12.411], [1.337, 6.803, 17.42], [10.143, 5.733, 19.523], [1.567, 1.221, 21.259], [1.456, 4.646, 24.883], [9.869, 1.145, 16.9], [8.461, 6.09, 23.353], [8.325, 6.238, 21.288], [6.315, 6.899, 18.873], [8.696, 10.246, 19.48], [1.537, 3.71, 20.39], [5.198, 8.802, 20.757], [6.704, 2.255, 22.877], [1.593, 5.334, 19.052], [1.449, 2.202, 24.82], [2.373, 3.659, 15.373], [3.204, 3.498, 24.459], [1.512, 6.649, 21.051], [6.706, 3.505, 24.464], [10.264, 8.711, 19.305], [4.959, 9.896, 24.88], [3.098, 2.396, 20.721], [10.202, 7.498, 22.862], [3.366, 7.665, 20.757], [4.431, 9.131, 17.673], [2.876, 9.348, 19.966], [6.934, 6.45, 16.883], [5.086, 5.113, 19.017], [6.709, 10.225, 23.066], [8.461, 9.902, 24.878], [6.695, 7.433, 20.762], [3.209, 4.969, 23.068], [2.722, 6.219, 15.135], [6.779, 2.168, 20.662], [10.205, 10.224, 23.056], [8.403, 3.297, 20.071], [3.203, 2.248, 22.872], [8.509, 0.979, 21.234], [4.959, 0.839, 23.358], [10.208, 8.751, 24.446], [1.456, 0.836, 23.345], [10.197, 2.252, 22.866], [5.264, 3.515, 20.263], [3.312, 4.194, 18.441], [3.414, 6.573, 19.046], [8.457, 2.21, 24.829], [4.959, 6.087, 23.356], [1.303, 1.412, 16.452], [3.21, 8.75, 24.45], [6.719, 7.503, 22.871], [3.212, 7.496, 22.867], [3.21, 10.221, 23.059], [4.953, 4.648, 24.888], [8.236, 8.713, 20.702], [4.837, 1.084, 21.2], [1.458, 7.454, 24.815], [10.046, 1.225, 18.954], [9.983, 7.314, 20.707], [4.558, 10.278, 19.491], [8.468, 7.459, 24.828], [6.708, 4.975, 23.074], [4.887, 5.883, 16.66], [8.456, 0.843, 23.351], [1.458, 6.082, 23.349], [4.076, 4.694, 15.097], [4.951, 2.205, 24.833], [10.066, 6.489, 14.484], [4.964, 7.455, 24.826], [8.458, 4.653, 24.884], [10.207, 4.969, 23.064], [4.979, 6.183, 21.142], [6.714, 8.752, 24.456], [10.204, 3.499, 24.455], [1.459, 9.896, 24.87], [10.158, 8.132, 17.251], [6.792, 4.627, 17.955], [5.693, 0.4, 16.195], [4.232, 0.21, 11.628], [8.899, 9.952, 17.44], [6.674, 2.212, 14.494], [8.714, 2.748, 16.875], [1.589, 0.193, 13.812], [3.491, 9.889, 13.51], [0.818, 5.268, 15.645], [1.037, 7.443, 12.109], [10.268, 3.622, 14.584], [7.771, 7.584, 13.531], [0.614, 8.964, 15.61], [1.243, 2.202, 14.323], [10.289, 8.985, 12.981], [3.25, 7.393, 16.823], [4.758, 4.145, 13.378], [2.731, 2.585, 17.292], [7.405, 0.124, 12.245], [8.264, 3.335, 14.903], [7.626, 5.405, 15.052], [4.181, 8.871, 15.164], [3.428, 1.439, 18.962], [4.416, 2.39, 12.339], [8.305, 8.789, 12.004], [6.707, 0.573, 19.35], [10.29, 2.391, 20.711], [8.931, 4.409, 18.318], [0.612, 4.225, 17.596]]}, "structure_after_r2SCAN": {"cell_angstrom": [10.5, 10.5, 30.0], "elements": "Si O Si O O O O O O Si O O O O Si Si O Si O Si O O O O Si O Si Si O O Si O O Si Si Si O O O Si O Si O O O Si Si Si Si O O O O O O O O O O O Si Si O O Si O O Si O O O O O O O Hf Hf O O Hf O O O Hf O O Hf O Hf O O Hf O Hf O O Hf Hf O O Hf O O Hf O O O O Hf Hf Hf O O O O O Hf O Hf O O O O O O O O Hf Hf O O O Hf Hf Hf O O O O O O Hf Hf O In O O O O O O O In In In O O O In O In O In O In O O O In In O In In O", "tags": "000101000011010100011110011110011111011001010010000110010001110111100011112121111121212121212111112212112121222211122122222112111221221212221222111111111111111111111111111111", "positions_angstrom": [[9.522, 5.212, 6.335], [1.116, 10.161, 7.545], [8.882, 2.516, 6.328], [0.397, 7.192, 10.183], [2.77, 6.05, 5.502], [8.306, 2.775, 12.264], [8.828, 3.955, 5.551], [6.67, 3.954, 8.901], [2.35, 8.626, 5.62], [1.227, 9.735, 5.956], [9.029, 6.434, 16.914], [8.858, 5.314, 12.409], [7.623, 1.512, 6.061], [4.343, 8.517, 9.796], [9.323, 7.994, 6.274], [3.408, 4.482, 9.072], [2.025, 3.406, 5.24], [4.542, 7.228, 8.785], [2.175, 1.933, 7.29], [3.428, 9.656, 10.544], [4.81, 2.888, 15.969], [1.779, 5.494, 12.362], [2.112, 4.343, 9.988], [5.944, 7.46, 7.967], [6.15, 8.318, 6.587], [2.59, 8.792, 11.694], [8.683, 6.232, 13.744], [9.731, 7.976, 9.415], [2.688, 0.232, 9.514], [8.635, 5.38, 7.702], [1.447, 2.0, 5.833], [9.905, 9.604, 9.751], [6.176, 2.147, 10.859], [5.46, 1.68, 15.1], [9.21, 3.997, 11.608], [1.685, 4.131, 11.544], [1.71, 0.561, 5.112], [4.277, 3.141, 9.477], [4.28, 1.228, 14.029], [3.375, 7.465, 6.07], [9.518, 6.581, 5.492], [7.618, 1.493, 11.488], [7.717, 8.217, 6.167], [4.335, 5.774, 9.442], [3.365, 7.484, 7.696], [2.111, 4.739, 6.216], [0.265, 9.926, 14.043], [8.258, 4.146, 8.677], [6.875, 0.624, 7.227], [3.033, 4.495, 7.511], [9.944, 7.774, 7.78], [6.724, 8.303, 15.993], [0.208, 3.469, 11.577], [5.924, 9.937, 6.679], [8.842, 2.826, 7.926], [0.213, 1.388, 9.009], [4.935, 7.755, 5.615], [0.576, 4.932, 6.714], [10.242, 9.147, 5.586], [8.282, 7.736, 10.118], [9.332, 0.466, 9.125], [5.808, 2.673, 9.313], [5.98, 1.523, 8.219], [9.807, 0.668, 14.498], [5.476, 9.286, 16.008], [8.877, 4.345, 10.098], [8.492, 1.368, 10.161], [1.67, 0.915, 8.443], [10.326, 1.927, 5.956], [8.086, 10.448, 8.072], [2.465, 2.858, 12.223], [1.463, 6.755, 17.084], [10.286, 5.663, 19.164], [1.731, 1.149, 20.869], [1.618, 4.555, 24.491], [10.009, 1.09, 16.6], [8.623, 6.0, 22.961], [8.475, 6.162, 20.894], [6.476, 6.853, 18.513], [8.837, 10.169, 19.127], [1.676, 3.657, 20.061], [5.356, 8.734, 20.381], [6.866, 2.164, 22.485], [1.747, 5.287, 18.742], [1.611, 2.111, 24.429], [2.504, 3.655, 15.086], [3.366, 3.407, 24.068], [1.675, 6.58, 20.643], [6.868, 3.414, 24.072], [10.414, 8.635, 18.928], [5.121, 9.805, 24.488], [3.248, 2.336, 20.355], [10.364, 7.407, 22.47], [3.535, 7.617, 20.384], [4.602, 9.04, 17.38], [3.022, 9.295, 19.613], [7.078, 6.419, 16.572], [5.25, 5.042, 18.693], [6.871, 10.134, 22.675], [8.623, 9.812, 24.486], [6.86, 7.376, 20.397], [3.371, 4.878, 22.676], [2.862, 6.223, 14.833], [6.931, 2.086, 20.29], [10.367, 10.133, 22.664], [8.552, 3.217, 19.72], [3.365, 2.157, 22.48], [8.665, 0.892, 20.851], [5.121, 0.748, 22.966], [10.37, 8.661, 24.054], [1.618, 0.745, 22.953], [10.359, 2.161, 22.474], [5.433, 3.434, 19.907], [3.454, 4.134, 18.17], [3.57, 6.54, 18.665], [8.619, 2.119, 24.437], [5.121, 5.996, 22.964], [1.435, 1.374, 16.105], [3.372, 8.659, 24.058], [6.881, 7.412, 22.479], [3.374, 7.405, 22.475], [3.372, 10.13, 22.667], [5.115, 4.557, 24.496], [8.4, 8.641, 20.343], [4.99, 1.012, 20.819], [1.62, 7.364, 24.424], [10.22, 1.137, 18.623], [10.129, 7.244, 20.332], [4.704, 10.226, 19.144], [8.63, 7.368, 24.436], [6.87, 4.884, 22.682], [5.046, 5.84, 16.349], [8.618, 0.752, 22.959], [1.62, 5.991, 22.957], [4.2, 4.683, 14.819], [5.113, 2.114, 24.442], [10.215, 6.562, 14.212], [5.126, 7.365, 24.434], [8.62, 4.562, 24.493], [10.369, 4.878, 22.672], [5.148, 6.1, 20.744], [6.876, 8.662, 24.064], [10.366, 3.408, 24.064], [1.621, 9.805, 24.479], [10.297, 8.086, 16.883], [6.948, 4.575, 17.643], [5.805, 0.366, 15.984], [4.258, 0.168, 11.54], [9.02, 9.903, 17.087], [6.703, 2.156, 14.227], [8.832, 2.67, 16.592], [1.602, 0.238, 13.465], [3.484, 9.862, 13.392], [0.954, 5.258, 15.362], [1.004, 7.362, 12.12], [10.353, 3.649, 14.34], [7.806, 7.516, 13.383], [0.743, 9.045, 15.301], [1.321, 2.227, 14.054], [10.259, 9.015, 12.765], [3.407, 7.351, 16.544], [4.886, 4.154, 13.107], [2.83, 2.562, 16.983], [7.4, 0.109, 12.205], [8.355, 3.222, 14.635], [7.783, 5.313, 14.798], [4.347, 8.807, 14.901], [3.574, 1.379, 18.598], [4.472, 2.336, 12.231], [8.28, 8.783, 11.89], [6.862, 0.491, 18.982], [10.447, 2.337, 20.345], [9.074, 4.346, 17.985], [0.775, 4.156, 17.288]]}, "run_times": ["melt and quench of 2 cells with the learned potential PET-MAD, 64 runs (174 atoms): 3,226 to 5,689 s each on 4 vCPUs (AMD EPYC, Intel Xeon).", "r²SCAN relaxation, 127 runs (174 atoms): 132 to 1,174 s each on 16 vCPUs (AMD EPYC, Intel Xeon).", "HSE06 single point, 4 runs (174 atoms): 539 to 1,012 s each on 16 vCPUs (AMD EPYC, Intel Xeon)."]}